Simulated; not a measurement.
{"formula": "MgSbSe2Br", "space_group": "C2/m", "property": "Mössbauer parameters", "of": {"nucleus": "121Sb"}, "method": {"name": "r²SCAN+rVV10", "program": "dft", "known_error": "In our tests its isomer shifts missed 16 measured ones by 0.5 mm/s on average, and its quadrupole couplings missed 83 measured ones of various elements, three of them Sb's, by 10% in the median."}, "notes": ["The parameters are for atoms at rest. Velocities are for the γ ray of 37.13 keV. The coupling is eQVzz, for the ground level's tabulated quadrupole moment Q of −543 mb (Stone, IAEA, INDC(NDS)-0833, 2021).", "The isomer shift is against InSb, from the density at the nucleus by a straight line that is fitted to the measured shifts of 16 sites. In our tests that line put InSb itself at +0.47 mm/s, and not at zero. How well it ranks similar crystals hasn't been tested.", "Spin–orbit coupling is left out, which can move the gradients at and beside Sb. In our tests it moved some heavy elements' by next to nothing, and Bi's in Bi₂Se₃ by over half.", "The remaining notes are on the crystal's structure and ground state.", "The gap in r²SCAN+rVV10 is typically 20 to 30% too narrow, by our tests."], "values": {"sites": {"Sb": {"isomer_shift_mm_per_s": -6.1, "quadrupole_coupling_mm_per_s": 8.35, "Vzz_1e21_V_per_m2": -19.0, "asymmetry": 0.04, "Vzz_axis": "at 28° to its shortest bond (to Se)"}}}, "structure": {"cell": {"a": 13.069, "b": 3.947, "c": 10.029, "beta": 89.52}, "sites": [["Mg", "2a", 0, 0, 0], ["Mg", "2c", 0, 0, 0.5], ["Sb", "4i", 0.2893, 0, 0.1909], ["Se", "4i", 0.0748, 0, 0.7537], ["Se", "4i", 0.3615, 0, 0.947], ["Br", "4i", 0.372, 0, 0.57]], "relaxed_in": "r²SCAN+rVV10", "starting_structure": "a calculated one, made by putting other elements into a structure from the Materials Project or the Crystallography Open Database and relaxing it with the learned potential PET-OMat"}, "ground_state": {"method": "r²SCAN+rVV10", "program": "dft", "energy_above_hull_meV_per_atom": 0, "magnetic_order": "none"}, "notes_on_the_results": {"notes": ["By Löwdin's projections, Sb's valence shell holds 1.89 s and 2.44 p electrons, of which the p orbital along the axis of Vzz holds 0.92 electrons, and the two across it 0.76 each on average. These counts move charge from anions to cations, so they compare only between sites with like neighbours, and to about 0.03 electron. In our tests an imbalance of under 0.2 electron followed the gradient poorly. In a few test crystals an s electron was worth about −19 mm/s of shift, and a p electron +1."]}, "run_times": {"this_property": ["r²SCAN+rVV10 single point with electric field gradients (10 atoms, 160 k-points): 11 s on 16 vCPUs (Intel Xeon).", "r²SCAN+rVV10 single point (10 atoms, 160 k-points): 12 s on 16 vCPUs (Intel Xeon).", "Together these used 6.1 vCPU-minutes."]}}